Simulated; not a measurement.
{"formula": "Cu2Sb2Se5", "space_group": "C2/m", "property": "Mössbauer parameters", "of": {"nucleus": "121Sb"}, "method": {"name": "r²SCAN+rVV10", "program": "dft", "known_error": "In our tests its isomer shifts missed 16 measured ones by 0.5 mm/s on average, and its quadrupole couplings missed 83 measured ones of various elements, three of them Sb's, by 10% in the median."}, "notes": ["The parameters are for atoms at rest. Velocities are for the γ ray of 37.13 keV. The coupling is eQVzz, for the ground level's tabulated quadrupole moment Q of −543 mb (Stone, IAEA, INDC(NDS)-0833, 2021).", "The isomer shift is against InSb, from the density at the nucleus by a straight line that is fitted to the measured shifts of 16 sites. In our tests that line put InSb itself at +0.47 mm/s, and not at zero. How well it ranks similar crystals hasn't been tested.", "Spin–orbit coupling is left out, which can move the gradients at and beside Sb. In our tests it moved some heavy elements' by next to nothing, and Bi's in Bi₂Se₃ by over half."], "structure": {"cell": {"a": 17.491, "b": 3.935, "c": 6.485, "beta": 98.25}, "sites": [["Cu", "4i", 0.1284, 0, 0.896], ["Sb", "4i", 0.4284, 0, 0.6652], ["Se", "2a", 0, 0, 0], ["Se", "4i", 0.1536, 0, 0.5474], ["Se", "4i", 0.3279, 0, 0.927]], "relaxed_in": "r²SCAN+rVV10", "starting_structure": "a calculated one from the Alexandria database"}, "values": {"sites": {"Sb": {"isomer_shift_mm_per_s": -4.42, "quadrupole_coupling_mm_per_s": 7.04, "Vzz_1e21_V_per_m2": -16.1, "asymmetry": 0.05, "Vzz_axis": "at 25° to its shortest bond (to Se)"}}}, "ground_state": {"method": "r²SCAN+rVV10", "program": "dft", "energy_above_hull_meV_per_atom": 77, "magnetic_order": "none"}, "notes_on_the_results": {"notes": ["By Löwdin's projections, Sb's valence shell holds 1.82 s and 2.61 p electrons, of which the p orbital along the axis of Vzz holds 0.96 electrons, and the two across it 0.82 each on average. These counts move charge from anions to cations, so they compare only between sites with like neighbours, and to about 0.03 electron. In our tests an imbalance of under 0.2 electron followed the gradient poorly. In a few test crystals an s electron was worth about −19 mm/s of shift, and a p electron +1."]}, "run_times": {"this_property": ["r²SCAN+rVV10 single point with electric field gradients, 2 runs (9 atoms): 22 s (864 k-points) and 40 s (1,920 k-points) on 16 vCPUs (AMD EPYC).", "r²SCAN+rVV10 single point (9 atoms, 450 k-points): 20 s on 16 vCPUs (AMD EPYC).", "Together these used 22 vCPU-minutes."]}}